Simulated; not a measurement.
{"formula": "C5H2Cl3N", "space_group": "P2_1/c", "property": "spin–orbit splittings at the band edges", "method": {"name": "r²SCAN with spin–orbit coupling", "program": "dft", "known_error": "In our tests on 11 semiconductors with no atom heavier than tellurium, r²SCAN's split-off energies were typically 5% under the measured ones (in Carrier and Wei, arXiv:cond-mat/0403409), while its gaps are usually too narrow, and its spin splittings have had only one test against measurement (Sakano et al., arXiv:1205.3005)."}, "notes": ["The bands, and so the gap, were made self-consistent with spin–orbit coupling, with no atom moved.", "The crystal has an inversion, which with time reversal keeps every level twofold, so no band's spins are split.", "Coordinates of k are in the reciprocal axes of the conventional cell.", "The remaining notes are on the crystal's structure and ground state.", "In a crystal of molecules, the gap in r²SCAN+rVV10 was typically 35 to 45% narrower than by G₀W₀ in our tests."], "values": {"r²SCAN_gap_without_the_coupling_eV": 3.51, "r²SCAN_gap_with_the_coupling_eV": 3.51, "valence_top_at": "Γ", "conduction_bottom_at": "zone-boundary point k = (0.5, 0, 0)", "valence_spin_splitting_meV": 0, "valence_spin_splitting_coefficient_α_eV_Å": 0, "conduction_spin_splitting_meV": 0, "conduction_spin_splitting_coefficient_α_eV_Å": 0}, "structure": {"cell": {"a": 3.739, "b": 15.964, "c": 10.649, "beta": 95.83}, "sites": [["C", "4e", 0.0917, 0.1921, 0.4849], ["C", "4e", 0.0983, 0.6548, 0.6085], ["C", "4e", 0.1116, 0.1654, 0.0057], ["C", "4e", 0.1146, 0.6973, 0.1322], ["C", "4e", 0.2125, 0.7242, 0.6802], ["H", "4e", 0.208, 0.1118, 0.0618], ["H", "4e", 0.3776, 0.7187, 0.7697], ["N", "4e", 0.2022, 0.241, 0.0506], ["Cl", "4e", 0.219, 0.5552, 0.6589], ["Cl", "4e", 0.2152, 0.0963, 0.5498], ["Cl", "4e", 0.2502, 0.6089, 0.2161]], "relaxed_in": "r²SCAN+rVV10", "starting_structure": "a measured one from the Crystallography Open Database"}, "ground_state": {"method": "r²SCAN+rVV10", "program": "dft", "energy_above_hull_meV_per_atom": 213, "magnetic_order": "none"}, "notes_on_the_results": {"notes": ["Without the coupling, neither edge is a threefold level that lies clear of the other bands, so no split-off energy is given.", "The remaining notes are on the crystal's structure and ground state.", "Its volume ends 7% smaller than in the measured structure from which it began. The calculation leaves out thermal and zero-point expansion."]}, "run_times": {"this_property": ["r²SCAN single point, 2 runs (44 atoms): 13 s (20 k-points) and 21 s (72 k-points) on 16 vCPUs (Intel Xeon).", "r²SCAN single point with band energies, 2 runs (44 atoms, 20 k-points): 5 s (bands at 11 k-points) and 51 s (bands at 54 k-points) on 16 vCPUs.", "r²SCAN+SOC single point with band energies (44 atoms, 20 k-points, with a search for the band edges over many further k-points): 37 s on 16 vCPUs (Intel Xeon).", "Together these used 34 vCPU-minutes."]}}